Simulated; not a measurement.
{"formula": "Rb4Ge(P2Se6)2", "space_group": "Pca2_1", "property": "relaxed structure and ground state", "method": {"name": "revPBE", "program": "dft", "in_general": "The crystal is relaxed with density functional theory in a plane-wave PAW code, using revPBE, a GGA functional, with spin. DFT starts from a learned potential's guess (PET-MAD or PET-OMat) where that lies near the starting structure, and from the starting structure too where the guess goes far. A few collinear magnetic orders are tried wherever a moment survives, and the relaxation keeps the starting symmetry unless such an order lowers it. All this is at 0 K, for perfectly ordered crystals, without zero-point energy, spin–orbit coupling, a Hubbard U or long-range dispersion forces."}, "values": {"volume_Å3_per_atom": 38.38, "density_g_per_cm3": 3.06, "formation_energy_eV_per_atom": -0.546, "band_gap_eV": 1.6, "least_direct_gap_eV": 1.6, "magnetic_order": "none"}, "structure": {"cell": {"a": 15.516, "b": 8.103, "c": 25.645}, "sites": [["Rb", "4a", 0.0431, 0.1902, 0], ["Rb", "4a", 0.1283, 0.318, 0.4033], ["Rb", "4a", 0.1788, 0.709, 0.1112], ["Rb", "4a", 0.1635, 0.686, 0.7824], ["Ge", "4a", 0.0667, 0.1795, 0.6942], ["P", "4a", 0.0541, 0.7292, 0.3032], ["P", "4a", 0.0815, 0.2075, 0.8376], ["P", "4a", 0.092, 0.3565, 0.5634], ["P", "4a", 0.1952, 0.1559, 0.5816], ["Se", "4a", 0.0138, 0.7442, 0.0181], ["Se", "4a", 0.0611, 0.9245, 0.236], ["Se", "4a", 0.0567, 0.483, 0.2703], ["Se", "4a", 0.0481, 0.4369, 0.6473], ["Se", "4a", 0.0791, 0.9672, 0.8736], ["Se", "4a", 0.1075, 0.9757, 0.6304], ["Se", "4a", 0.1228, 0.4108, 0.8869], ["Se", "4a", 0.1497, 0.7942, 0.3602], ["Se", "4a", 0.2024, 0.2523, 0.1295], ["Se", "4a", 0.154, 0.5697, 0.5288], ["Se", "4a", 0.1706, 0.2198, 0.7632], ["Se", "4a", 0.2269, 0.0262, 0.5108]], "relaxed_in": "revPBE", "starting_structure": "a measured one from the Crystallography Open Database", "before_relaxation": {"space_group": "Pca2_1", "cell": {"a": 14.188, "b": 7.357, "c": 24.291}, "sites": [["Rb", "4a", 0.0294, 0.2111, 0], ["Rb", "4a", 0.1237, 0.3074, 0.3995], ["Rb", "4a", 0.1662, 0.6952, 0.1264], ["Rb", "4a", 0.1766, 0.6883, 0.7736], ["Ge", "4a", 0.08, 0.1574, 0.6939], ["P", "4a", 0.0488, 0.7488, 0.3057], ["P", "4a", 0.096, 0.1982, 0.841], ["P", "4a", 0.108, 0.3542, 0.5614], ["P", "4a", 0.2109, 0.1284, 0.5774], ["Se", "4a", 0.0144, 0.7388, 0.0187], ["Se", "4a", 0.0558, 0.9624, 0.2372], ["Se", "4a", 0.0603, 0.4869, 0.2678], ["Se", "4a", 0.0669, 0.4436, 0.649], ["Se", "4a", 0.0948, 0.941, 0.881], ["Se", "4a", 0.1139, 0.9334, 0.6271], ["Se", "4a", 0.1322, 0.4314, 0.8887], ["Se", "4a", 0.1488, 0.8162, 0.3677], ["Se", "4a", 0.1784, 0.2152, 0.1311], ["Se", "4a", 0.1843, 0.5721, 0.5247], ["Se", "4a", 0.1934, 0.1947, 0.7644], ["Se", "4a", 0.2451, 0.0124, 0.5003]]}}, "measured": ["The calculation began from the structure of COD 4119042 (Morris et al., Journal of the American Chemical Society, 2012, doi:10.1021/ja309386e)."], "notes_on_the_results": {"notes": ["Relaxed Rb₄Ge(P₂Se₆)₂: space group Pca2_1, 84 atoms in the primitive cell, 38.38 Å³ per atom, 3.06 g/cm³", "Neighbours: Rb1 has 7 Se at 3.62 to 4.30 Å [3 more Se at 4.54 to 4.67 Å]. Rb2 has 9 Se at 3.71 to 4.49 Å [1 more Se at 4.83 Å]. Rb3 has 7 Se at 3.51 to 4.08 Å [1 more Se at 4.44 Å]. Rb4 has 5 Se at 3.52 to 3.81 Å [2 more Se at 4.35 to 4.39 Å]. Ge has 4 Se (2 at 2.41 and 2 at 2.42 Å) [GeSe₄ tetrahedron, angles 106 to 115°]. P1, P2, P3 and P4 have 3 Se at 2.15 to 2.36 Å and 1 P at 2.33 to 2.34 Å. Se1, Se5, Se7, Se10 and Se12 have 1 P at 2.16 to 2.17 Å and 3 Rb at 3.51 to 4.03 Å. Se2, Se4 and Se11 have 1 P at 2.34 to 2.36 Å, 1 Ge at 2.41 to 2.42 Å (P–Se–Ge 93 to 101°) and 1 Rb at 3.81 to 4.08 Å. Se3 and Se9 have 1 P at 2.16 to 2.17 Å and 2 Rb at 3.69 to 4.17 Å. Se6 has 1 P at 2.36 Å, 1 Ge at 2.41 Å (P–Se–Ge 95°) and 2 Rb at 3.99 and 4.30 Å. Se8 has 1 P at 2.15 Å and 3 Rb (1 at 3.63, 1 at 4.03 and 1 at 4.40 Å). The shortest Rb–P distance is 4.16 Å.", "DFT ends in this structure both from the starting structure and from a learned potential's guess.", "Formation energy: −0.546 eV per atom, from bcc Rb (space group Im-3m), Ge (space group Fd-3m), black P (space group Cmce; measured enthalpies usually start from red P or else from white P, which lies higher) and trigonal Se (space group P3_121).", "Magnetism: no moments survive from a start with parallel spins.", "Band gap (revPBE): 1.60 eV, direct, at Γ. The valence bands are as high at a point near k = (0, 0.31, 0), to within 0.01 eV. Here k is in the reciprocal axes of the conventional cell."]}, "run_times": {"this_calculation": ["The learned potential PET-MAD, first guess at the structure, which DFT may not use (84 atoms): 20 s on 4 vCPUs (AMD EPYC).", "revPBE single point, 2 runs (84 atoms, 6 k-points, spin-polarised): 81 s to 1.8 min each on 16 vCPUs.", "revPBE relaxation, 5 runs (84 atoms): from 31 s (4 k-points, 2 steps) to 3.0 min (6 k-points, 11 steps) on 16 vCPUs, summing to 7.1 min.", "revPBE single point with band energies, 2 runs (84 atoms, 4 k-points): 87 s (bands at 11 k-points) and 1.8 min (bands at 16 k-points) on 16 vCPUs (AMD EPYC).", "Together these used 3.6 vCPU-hours."]}}